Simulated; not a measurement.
{"formula": "LiY3S4", "space_group": "Pm-3m", "property": "Bader charges", "method": {"name": "r²SCAN, with Bader's analysis of the density", "program": "our DFT code", "known_error": "In our tests on over 100 crystals, our DFT code's and VASP's mean charges of an element differed by 0.01 e in the median, and by about 0.3 e at most, in perchlorates, where our DFT code's match a calculation with all the electrons."}, "notes": ["Sites are numbered by element in the order of the structure's list, and are given only where an element's atoms differ by 0.05 e or more.", "A Bader charge is not an oxidation state: in a salt it's usually smaller, and in an alloy it also counts how the atoms share the space.", "Our own script averages the atoms' charges, and gives any maximum of the density on a bond between two like atoms of a non-metal or metalloid to those atoms.", "Electrons between the atoms, as in an electride, count as an atom's unless the density has a maximum there."], "structure": {"cell": {"a": 5.489}, "sites": [["Li", "1a", 0, 0, 0], ["Y", "3c", 0, 0.5, 0.5], ["S", "1b", 0.5, 0.5, 0.5], ["S", "3d", 0.5, 0, 0]], "relaxed_in": "r²SCAN", "starting_structure": "a calculated one from the Alexandria database"}, "values": {"mean_charges_e": {"Li": 0.91, "Y": 1.83, "S": -1.6}, "charges_of_unlike_sites_e": {"S1": -1.71, "S2": -1.56}, "mean_basin_volumes_Å3": {"Li": 3.9, "Y": 14.9, "S": 29.2}}, "ground_state": {"method": "r²SCAN", "program": "our DFT code", "energy_above_hull_meV_per_atom": 0, "magnetic_order": "none"}, "run_times": {"this_property": ["Our DFT code, r²SCAN single point with Bader charges (8 atoms, 9×9×9 k-mesh): 13 s on 4 vCPUs (Intel Xeon)."]}}